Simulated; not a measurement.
{"formula": "ZnHfN2", "space_group": "I-42d", "property": "spin–orbit splittings at the band edges", "method": {"name": "r²SCAN with spin–orbit coupling", "program": "dft", "known_error": "In our tests on 11 semiconductors with no atom heavier than tellurium, r²SCAN's split-off energies were typically 5% under the measured ones (in Carrier and Wei, arXiv:cond-mat/0403409), while its gaps are usually too narrow, and its spin splittings have had only one test against measurement (Sakano et al., arXiv:1205.3005)."}, "notes": ["The bands, and so the gap, were made self-consistent with spin–orbit coupling, with no atom moved.", "Coordinates of k are in the reciprocal axes of the conventional cell.", "The remaining notes are on the crystal's structure and ground state.", "The gap in r²SCAN is typically 20 to 30% too narrow, by our tests."], "values": {"r²SCAN_gap_without_the_coupling_eV": 2.55, "r²SCAN_gap_with_the_coupling_eV": 2.51, "valence_top_at": "near k = (0.42, 0, 0)", "conduction_bottom_at": "near k = (0.02, 0, 0)", "valence_spin_splitting_meV": 100, "conduction_spin_splitting_meV": 10, "conduction_spin_splitting_coefficient_α_eV_Å": 0.22}, "structure": {"cell": {"a": 4.701, "c": 9.727}, "sites": [["Zn", "4a", 0, 0, 0], ["Hf", "4b", 0, 0, 0.5], ["N", "8d", 0.2535, 0.25, 0.125]], "relaxed_in": "r²SCAN", "starting_structure": "a calculated one from the Alexandria database"}, "ground_state": {"method": "r²SCAN", "program": "dft", "energy_above_hull_meV_per_atom": 86, "magnetic_order": "none"}, "notes_on_the_results": {"notes": ["Without the coupling, neither edge is a threefold level that lies clear of the other bands, so no split-off energy is given.", "Spins at the valence edge: the band's two branches lie 100 meV apart. The edge is a valley away from the k-points at which time reversal makes them meet, so it has no linear coefficient. Of such points the band comes nearest to the edge at the zone-boundary point k = (0.5, 0, 0.5), 196 meV lower, near which its branches part by 2αk, with α of 0.67 eV Å roughly along [3 0 2], 0.07 along [0 1 0], and next to nothing at right angles to both.", "Spins at the conduction edge: the band's two branches lie 9.7 meV apart. The edge lies 0.022 Å⁻¹ from Γ, where time reversal makes them meet, and 1.5 meV lower than the band there. Near Γ they part by 2αk, with a linear coefficient α of 0.22 eV Å across [0 0 1] and next to nothing along it. The spins turn the opposite way to k as k goes round the point, in Dresselhaus's pattern. Their component along any one axis makes up at most 50% of their squared length, with each direction of k weighted by its splitting squared. Rashba's pattern makes up 0% of the spins' squared length, with the same weights.", "The remaining notes are on the crystal's structure and ground state.", "The crystal lies 86 meV per atom above another structure of this formula, one from the Materials Project in space group P3m1."]}, "run_times": {"this_property": ["r²SCAN+SOC single point with band energies (8 atoms, 75 k-points, with a search for the band edges over many further k-points): 17 s on 16 vCPUs (AMD EPYC)."]}}